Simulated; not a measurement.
{"formula": "Li6CoFe(CO3)2(PO4)2", "space_group": "Pm", "property": "refractive index and optical absorption", "method": {"name": "r²SCAN+U by independent particles, moved to HSE06's gap, without excitons, local fields, phonons or spin–orbit coupling", "program": "dft", "known_error": "We have no test on magnets, and in our tests on 54 other crystals with direct gaps over 1.2 eV, it missed the refractive index measured below the gap by 3% on average."}, "notes": ["In a magnet one shift for all transitions is crude, and those within an ion's own shell, which colour many such crystals, are missing.", "The onsets share the error of HSE06's gap. In our tests on 44 magnetic insulators of 3d metals, HSE06 missed the measured gap, mostly an edge of absorption, by 0.7 eV on average, and was usually too wide.", "The remaining notes are on the crystal's structure and ground state.", "In our tests on oxides, the gap in r²SCAN with a U missed measured ones by 0.5 eV on average, and was about as often too wide as too narrow.", "r²SCAN+U can choose the wrong magnetic order, or give one to a crystal that really has none."], "caution": "Some of these results are doubtful; see the notes after them.", "values": {"refractive_index_at_long_wavelengths": 1.64, "electronic_permittivity": 2.7, "refractive_index_at_589_nm": 1.66, "refractive_index_at_589_nm_by_polarisation": {"along b": 1.61, "at 31° from a": 1.67, "at 24° from c": 1.7}, "birefringence_at_long_wavelengths": 0.086, "birefringence_at_589_nm": 0.09, "abbe_number": 59, "onset_of_direct_absorption_at_1_per_μm_eV": 5.55, "onset_above_band_gap_eV": 2.15, "onset_of_direct_absorption_at_10_per_μm_eV": 6.65, "direct_absorption_at_589_nm_per_μm": 0, "efficiency_of_an_ideal_solar_cell_0.5_μm_thick_by_direct_absorption_percent": 0.0}, "structure": {"cell": {"a": 4.942, "b": 6.345, "c": 8.45, "beta": 96.78}, "sites": [["Li", "1a", 0, 0, 0], ["Li", "1b", 0.3967, 0.5, 0.2072], ["Li", "2c", 0.4693, 0.2377, 0.8309], ["Li", "2c", 0.9312, 0.2672, 0.3762], ["Co", "1a", 0.4147, 0, 0.4336], ["Fe", "1b", 0.9855, 0.5, 0.7718], ["C", "1a", 0.5307, 0, 0.1437], ["C", "1b", 0.8637, 0.5, 0.0663], ["P", "1a", 0.9333, 0, 0.6932], ["P", "1b", 0.4657, 0.5, 0.5112], ["O", "1a", 0.0384, 0, 0.5313], ["O", "1a", 0.2809, 0, 0.1689], ["O", "1a", 0.6026, 0, 0.0025], ["O", "1a", 0.618, 0, 0.6705], ["O", "1a", 0.7124, 0, 0.268], ["O", "1b", 0.1133, 0.5, 0.0407], ["O", "1b", 0.3678, 0.5, 0.6753], ["O", "1b", 0.6794, 0.5, 0.9434], ["O", "1b", 0.7814, 0.5, 0.5311], ["O", "1b", 0.7941, 0.5, 0.208], ["O", "2c", 0.0403, 0.1881, 0.7996], ["O", "2c", 0.356, 0.3117, 0.4062]], "relaxed_in": "r²SCAN+U (U = 2.3 eV on Co and 2.5 eV on Fe)", "starting_structure": "a calculated one from the Alexandria database"}, "ground_state": {"method": "r²SCAN+U", "program": "dft", "energy_above_hull_meV_per_atom": 52, "magnetic_order": "antiferromagnetic"}, "notes_on_the_results": {"notes": ["Every transition is moved up by 0.84 eV, which makes the least direct gap 3.41 eV, as in HSE06. That is also its band gap.", "The transition across r²SCAN+U's least direct gap is forbidden or nearly so: its Kane energy 2|p|²/m is under 0.01 eV. No transition at that point up to 3.0 eV higher has a mean Kane energy of 1 eV.", "Direct absorption that is under 1 per μm, but can still matter in a thick piece, begins at the least direct gap of 3.41 eV.", "Some polarisation reaches 1 per μm at 4.68 eV, but from 4.74 to 5.51 eV none does, and only at 6.05 eV do they all. The first polarisation lies at 35° from c and the last at 47° from a, 20° apart. In between, the strongest absorption falls back to 0.07 per μm, at 5.36 eV.", "Up to 10 eV, the mean ε₂, smoothed by 0.1 eV, has peaks of 0.73 at 6.7 eV and 3.1 at 8.9 eV.", "A weaker band lies below the main absorption, and the onset at 1 per μm may be either's."]}, "run_times": {"this_property": ["HSE06 single point with band energies (52 atoms, 18 k-points, bands at 6 k-points, spin-polarised): 2.2 min on 32 vCPUs (Intel Xeon).", "r²SCAN+U single point with independent-particle optics (52 atoms, 72 k-points, 300 bands, k·p interpolation between the k-points, spin-polarised): 7.9 min on 16 vCPUs (Intel Xeon).", "r²SCAN+U single point with independent-particle optics (52 atoms, 72 k-points, 1 k-point for the optics, 94 empty bands, spin-polarised): 6.8 min on 16 vCPUs (Intel Xeon).", "Together these used 5.1 vCPU-hours."]}}